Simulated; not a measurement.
{"formula": "MoPd9Zn2", "space_group": "P4/mmm", "property": "orbital make-up of the electronic states", "method": {"name": "r²SCAN, with Löwdin's projections of the states", "program": "our DFT code", "known_error": "In our tests on 61 crystals, our DFT code and VASP agreed within 0.05 eV on a centre and 1 point on a share nine times in ten, but another choice of orbitals often changes a share by 10 to 60% of itself, and typically moves a centre by 0.1 eV, or by 0.3 for an early metal's d and 0.7 for a metal's p."}, "notes": ["Our DFT code projects the states on free atoms' orbitals, made orthogonal by Löwdin's method, and our own script averages over energy, so counts and shares are approximate.", "A shell's centre is the mean energy of the middle 80% of its filled states, over all its element's atoms, and its marks are the means around their 10% and 90% points. Its count includes its share of the bonds, so a formally empty shell has one too.", "In our tests against measurement (in arXiv:1505.05245 and arXiv:2007.11150), r²SCAN put the d states of Zn and Cd 1.6 to 3.2 eV too high.", "Energies are from the Fermi level, and states are counted down to −12 eV, or −17 for Mo 4d and Zn 3d. A shell may have gaps between its marks, so its centre is a mean and needn't be a level. Weight in a distant band can pull a mark far out, and the centre too.", "Densities of states are of both spins, and are converged to about 5%, except beside narrow peaks and in dips. Those at the Fermi level are averaged over about 0.1 eV, so beside a steep edge they take in its tail.", "The rest of the states lies in shells that aren't named, such as most elements' outer s, or in no orbital, as between the atoms. Most metals' empty p shells aren't projected on, so their neighbours' counts and shares take in part of that weight."], "values": {"filled_shells": {"Mo 4d": {"electrons_per_atom": 5.0, "centre_eV": -3.12, "lower_mark_eV": -5.4, "upper_mark_eV": -0.4}, "Pd 4d": {"electrons_per_atom": 9.3, "centre_eV": -2.84, "lower_mark_eV": -5.0, "upper_mark_eV": -0.8}, "Zn 3d": {"electrons_per_atom": 10.0, "centre_eV": -6.86, "lower_mark_eV": -7.0, "upper_mark_eV": -6.2}}, "states_at_the_fermi_level_per_eV_per_atom": 0.67, "mean_states_per_eV_per_atom_in_ranges_from_the_fermi_level": {"−1.5 to 0 eV": 1.2, "−0.3 to 0 eV": 1.0, "0 to 0.3 eV": 0.52, "0 to 1.5 eV": 0.53}, "shares_at_the_fermi_level_percent": {"Pd 4d": 71, "Mo 4d": 14, "the rest": 15}, "states_at_the_fermi_level_per_eV_per_atom_of_its_element": {"Mo 4d": 1.1, "Pd 4d": 0.64, "Zn 3d": 0.01}}, "structure": {"cell": {"a": 3.877, "c": 11.692}, "sites": [["Mo", "1a", 0, 0, 0], ["Pd", "1c", 0.5, 0.5, 0], ["Pd", "2e", 0, 0.5, 0.5], ["Pd", "2h", 0.5, 0.5, 0.3312], ["Pd", "4i", 0, 0.5, 0.1632], ["Zn", "2g", 0, 0, 0.3397]], "relaxed_in": "r²SCAN", "starting_structure": "a calculated one from the Alexandria database"}, "ground_state": {"method": "r²SCAN", "program": "our DFT code", "energy_above_hull_meV_per_atom": 32, "magnetic_order": "none"}, "notes_on_the_results": {"notes": ["Within 1.5 eV of the Fermi level the density of states, per eV and atom and averaged over about 0.1 eV, is highest (1.75) at −1.40 eV. Within 1.5 eV of the Fermi level it is lowest (0.36) at the upper end of that range."]}, "run_times": {"this_property": ["Our DFT code, r²SCAN single point with density of states (12 atoms, 243 k-points, 1,734-point k-mesh for the density of states): 36 s on 16 vCPUs (Intel Xeon)."]}}